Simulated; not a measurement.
{"formula": "SrLa3As4", "space_group": "P2/c", "property": "plasma frequency and Fermi velocity", "method": {"name": "r²SCAN+rVV10", "program": "The DFT code and BoltzTraP2 26.3.1", "known_error": "In our tests on 28 metals, its plasma frequencies missed the measured ones by 13% in the median and were mostly too high, most of all in the magnets Fe and FeSn, at 1.7 and 2.6 times the measured."}, "notes": ["BoltzTraP2 interpolated the bands from 370 irreducible k-points. The sums over the Fermi surface are at 300 K, without spin–orbit coupling. The plasma frequency is Drude's, unscreened. All electrons are taken to have one mean free path λ, which isn't calculated. Correlations that make electrons heavier are left out."], "structure": {"cell": {"a": 7.598, "b": 8.775, "c": 7.603, "beta": 109.6}, "sites": [["Sr", "2e", 0, 0.1243, 0.25], ["La", "2e", 0, 0.6263, 0.25], ["La", "2f", 0.5, 0.3742, 0.25], ["La", "2f", 0.5, 0.8762, 0.25], ["As", "4g", 0.2514, 0.38, 0.5056], ["As", "4g", 0.2602, 0.1302, 0.9977]], "relaxed_in": "r²SCAN+rVV10", "starting_structure": "a calculated one from the Alexandria database"}, "values": {"plasma_frequency_eV": 2.47, "rms_fermi_velocity_1e5_m_per_s": 2.98, "resistivity_times_mean_free_path_1e-16_ohm_m2": 25.6, "lowest_plasma_frequency_eV": 2.35, "highest_plasma_frequency_eV": 2.61, "resistivity_times_mean_free_path_along_best_axis_1e-16_ohm_m2": 23.9, "resistivity_times_mean_free_path_along_worst_axis_1e-16_ohm_m2": 26.6}, "ground_state": {"method": "r²SCAN+rVV10", "program": "dft", "energy_above_hull_meV_per_atom": 74, "magnetic_order": "none"}, "notes_on_the_results": {"notes": ["The plasma frequency is 2.61 eV at 3° from [101], 2.46 along b and 2.35 at 3° from [10−1], with a root mean square of 2.47. On their own k-mesh, these sums have 0.79 states per eV and atom at the Fermi level.", "The resistivity times λ is 23.9 × 10⁻¹⁶ Ω m² at 4° from [101] and 26.6 across that direction, with a harmonic mean of 25.6."]}, "run_times": {"this_property": ["r²SCAN+rVV10 single point with band energies, 5 runs (16 atoms, 120 k-points): from 29 s (bands at 55 k-points) to 1.9 min (bands at 320 k-points) on 16 vCPUs, summing to 6.0 min.", "BoltzTraP2, band interpolation and Boltzmann transport, 3 runs (16 atoms, 8 bands): from 2 s (55 irreducible k-points) to 2 s (370 irreducible k-points) on 4 vCPUs (AMD EPYC), summing to 6 s.", "Together these used 96 vCPU-minutes."]}}